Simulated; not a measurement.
{"formula": "C15H15ClN4O4", "space_group": "P-1", "property": "electric field gradients and quadrupole couplings", "method": {"name": "r²SCAN+rVV10", "program": "dft", "known_error": "In our tests on 74 crystals, 83 quadrupole couplings of various elements lay typically 10% from the measured ones, and within 25% four times in five, though small ones can be far off."}, "notes": ["The gradients are for atoms at rest. Vzz is the tensor's principal value of largest size. A coupling is the size of eQVzz/h, for the isotope's tabulated quadrupole moment Q (Stone, IAEA, INDC(NDS)-0833, 2021). A site's number counts its element's sites in the structure's order.", "Our tests had no ²H, and no ¹⁴N in a molecule. Where water or a CH₃, NH₃ or NH₄ group turns, a measured coupling is an average, and can be far smaller."], "caution": "The crystal's structure or ground state is in some doubt; see the notes after the results.", "values": {"sites": {"C1": {"Vzz_1e21_V_per_m2": -2.89, "asymmetry": 0.73}, "C2": {"Vzz_1e21_V_per_m2": 2.24, "asymmetry": 0.76}, "C3": {"Vzz_1e21_V_per_m2": 3.31, "asymmetry": 0.13}, "C4": {"Vzz_1e21_V_per_m2": 2.48, "asymmetry": 0.32}, "C5": {"Vzz_1e21_V_per_m2": -3.7, "asymmetry": 0.46}, "C6": {"Vzz_1e21_V_per_m2": -1.98, "asymmetry": 0.48}, "C7": {"Vzz_1e21_V_per_m2": 2.98, "asymmetry": 0.25}, "C8": {"Vzz_1e21_V_per_m2": 3.28, "asymmetry": 0.32}, "C9": {"Vzz_1e21_V_per_m2": 2.76, "asymmetry": 0.29}, "C10": {"Vzz_1e21_V_per_m2": -3.23, "asymmetry": 0.65}, "C11": {"Vzz_1e21_V_per_m2": 3.33, "asymmetry": 0.07}, "C12": {"Vzz_1e21_V_per_m2": 3.46, "asymmetry": 0.14}, "C13": {"Vzz_1e21_V_per_m2": 1.93, "asymmetry": 0.33}, "C14": {"Vzz_1e21_V_per_m2": 3.56, "asymmetry": 0.63}, "C15": {"Vzz_1e21_V_per_m2": 3.3, "asymmetry": 0.04}, "H1": {"Vzz_1e21_V_per_m2": 2.81, "asymmetry": 0.07, "isotope": "2H", "quadrupole_coupling_size_MHz": 0.194, "highest_NQR_line_MHz": 0.149}, "H2": {"Vzz_1e21_V_per_m2": 2.72, "asymmetry": 0.09, "isotope": "2H", "quadrupole_coupling_size_MHz": 0.188, "highest_NQR_line_MHz": 0.145}, "H3": {"Vzz_1e21_V_per_m2": 2.89, "asymmetry": 0.02, "isotope": "2H", "quadrupole_coupling_size_MHz": 0.2, "highest_NQR_line_MHz": 0.151}, "H4": {"Vzz_1e21_V_per_m2": 2.82, "asymmetry": 0.07, "isotope": "2H", "quadrupole_coupling_size_MHz": 0.195, "highest_NQR_line_MHz": 0.149}, "H5": {"Vzz_1e21_V_per_m2": 2.46, "asymmetry": 0.18, "isotope": "2H", "quadrupole_coupling_size_MHz": 0.17, "highest_NQR_line_MHz": 0.135}, "H6": {"Vzz_1e21_V_per_m2": 2.72, "asymmetry": 0.08, "isotope": "2H", "quadrupole_coupling_size_MHz": 0.188, "highest_NQR_line_MHz": 0.145}, "H7": {"Vzz_1e21_V_per_m2": 2.56, "asymmetry": 0.07, "isotope": "2H", "quadrupole_coupling_size_MHz": 0.177, "highest_NQR_line_MHz": 0.136}, "H8": {"Vzz_1e21_V_per_m2": 2.78, "asymmetry": 0.08, "isotope": "2H", "quadrupole_coupling_size_MHz": 0.192, "highest_NQR_line_MHz": 0.148}, "H9": {"Vzz_1e21_V_per_m2": 2.88, "asymmetry": 0.04, "isotope": "2H", "quadrupole_coupling_size_MHz": 0.199, "highest_NQR_line_MHz": 0.151}, "H10": {"Vzz_1e21_V_per_m2": 2.78, "asymmetry": 0.05, "isotope": "2H", "quadrupole_coupling_size_MHz": 0.192, "highest_NQR_line_MHz": 0.147}, "H11": {"Vzz_1e21_V_per_m2": 2.82, "asymmetry": 0.05, "isotope": "2H", "quadrupole_coupling_size_MHz": 0.195, "highest_NQR_line_MHz": 0.149}, "H12": {"Vzz_1e21_V_per_m2": 2.82, "asymmetry": 0.05, "isotope": "2H", "quadrupole_coupling_size_MHz": 0.195, "highest_NQR_line_MHz": 0.149}, "H13": {"Vzz_1e21_V_per_m2": 2.85, "asymmetry": 0.08, "isotope": "2H", "quadrupole_coupling_size_MHz": 0.197, "highest_NQR_line_MHz": 0.152}, "H14": {"Vzz_1e21_V_per_m2": 2.75, "asymmetry": 0.07, "isotope": "2H", "quadrupole_coupling_size_MHz": 0.19, "highest_NQR_line_MHz": 0.146}, "H15": {"Vzz_1e21_V_per_m2": 2.7, "asymmetry": 0.08, "isotope": "2H", "quadrupole_coupling_size_MHz": 0.187, "highest_NQR_line_MHz": 0.144}, "O1": {"Vzz_1e21_V_per_m2": 13.8, "asymmetry": 0.38, "isotope": "17O", "quadrupole_coupling_size_MHz": 8.55, "highest_NQR_line_MHz": 2.5}, "O2": {"Vzz_1e21_V_per_m2": -22.0, "asymmetry": 0.7, "isotope": "17O", "quadrupole_coupling_size_MHz": 13.6, "highest_NQR_line_MHz": 3.79}, "O3": {"Vzz_1e21_V_per_m2": -22.1, "asymmetry": 0.69, "isotope": "17O", "quadrupole_coupling_size_MHz": 13.7, "highest_NQR_line_MHz": 3.81}, "O4": {"Vzz_1e21_V_per_m2": -13.2, "asymmetry": 0.59, "isotope": "17O", "quadrupole_coupling_size_MHz": 8.17, "highest_NQR_line_MHz": 2.31}, "N1": {"Vzz_1e21_V_per_m2": -2.29, "asymmetry": 0.2, "isotope": "14N", "quadrupole_coupling_size_MHz": 1.13, "highest_NQR_line_MHz": 0.907}, "N2": {"Vzz_1e21_V_per_m2": -9.83, "asymmetry": 0.06, "isotope": "14N", "quadrupole_coupling_size_MHz": 4.86, "highest_NQR_line_MHz": 3.72}, "N3": {"Vzz_1e21_V_per_m2": -11.5, "asymmetry": 0.41, "isotope": "14N", "quadrupole_coupling_size_MHz": 5.66, "highest_NQR_line_MHz": 4.82}, "N4": {"Vzz_1e21_V_per_m2": -7.36, "asymmetry": 0.11, "isotope": "14N", "quadrupole_coupling_size_MHz": 3.64, "highest_NQR_line_MHz": 2.82}, "Cl": {"Vzz_1e21_V_per_m2": 36.0, "asymmetry": 0.15, "Vzz_axis": "towards a neighbouring C", "isotope": "35Cl", "quadrupole_coupling_size_MHz": 71.1, "highest_NQR_line_MHz": 35.7}}}, "structure": {"cell": {"a": 5.909, "b": 10.649, "c": 12.575, "alpha": 71.98, "beta": 81.23, "gamma": 81.37}, "sites": [["C", "2i", 0.0037, 0.3812, 0.1775], ["C", "2i", 0.0162, 0.2638, 0.0077], ["C", "2i", 0.0824, 0.0776, 0.7605], ["C", "2i", 0.0853, 0.0142, 0.6804], ["C", "2i", 0.1077, 0.047, 0.3232], ["C", "2i", 0.1123, 0.9185, 0.16], ["C", "2i", 0.1702, 0.7459, 0.9072], ["C", "2i", 0.1785, 0.6881, 0.8225], ["C", "2i", 0.1908, 0.3949, 0.0948], ["C", "2i", 0.1944, 0.3369, 0.0101], ["C", "2i", 0.1981, 0.3375, 0.5326], ["C", "2i", 0.3048, 0.979, 0.1645], ["C", "2i", 0.3049, 0.041, 0.246], ["C", "2i", 0.4418, 0.788, 0.5143], ["C", "2i", 0.4567, 0.6742, 0.3735], ["H", "2i", 0.1148, 0.2709, 0.5046], ["H", "2i", 0.1088, 0.3472, 0.6126], ["H", "2i", 0.2309, 0.123, 0.7655], ["H", "2i", 0.236, 0.0054, 0.621], ["H", "2i", 0.2429, 0.1434, 0.4013], ["H", "2i", 0.188, 0.4352, 0.4702], ["H", "2i", 0.2619, 0.8174, 0.4973], ["H", "2i", 0.2779, 0.7177, 0.3718], ["H", "2i", 0.3066, 0.8016, 0.9102], ["H", "2i", 0.3202, 0.6972, 0.756], ["H", "2i", 0.328, 0.4508, 0.0963], ["H", "2i", 0.4541, 0.9749, 0.103], ["H", "2i", 0.453, 0.0872, 0.2507], ["H", "2i", 0.4645, 0.5661, 0.3977], ["H", "2i", 0.4516, 0.293, 0.7108], ["O", "2i", 0.0922, 0.1115, 0.3997], ["O", "2i", 0.1523, 0.5113, 0.2606], ["O", "2i", 0.1638, 0.5737, 0.6586], ["O", "2i", 0.4838, 0.1774, 0.4129], ["N", "2i", 0.0029, 0.5564, 0.7343], ["N", "2i", 0.0363, 0.2067, 0.9203], ["N", "2i", 0.1281, 0.86, 0.0747], ["N", "2i", 0.4365, 0.2849, 0.5478], ["Cl", "2i", 0.4228, 0.3574, 0.9052]], "relaxed_in": "r²SCAN+rVV10", "starting_structure": "a measured one from the Crystallography Open Database"}, "ground_state": {"method": "r²SCAN+rVV10", "program": "dft", "energy_above_hull_meV_per_atom": 364, "magnetic_order": "none"}, "notes_on_the_results": {"notes": ["By Löwdin's projections, Cl's p orbital along the axis of Vzz holds 1.26 electrons, and the two across it 1.92 each on average. These counts move charge from anions to cations, so they compare only between sites with like neighbours, and to about 0.03 electron. In our tests such counts followed large changes of a gradient, but not always those of about 10%.", "The remaining notes are on the crystal's structure and ground state.", "Its volume ends 7% smaller than in the measured structure from which it began. The calculation leaves out thermal and zero-point expansion.", "In our tests on crystals of molecules, so narrow a gap in r²SCAN+rVV10 was typically 25 to 40% narrower than HSE06's, which may itself be too narrow."]}, "run_times": {"this_property": ["r²SCAN+rVV10 single point with electric field gradients (78 atoms, 72 k-points): 40 s on 16 vCPUs (Intel Xeon).", "r²SCAN+rVV10 single point (78 atoms, 72 k-points): 87 s on 16 vCPUs (Intel Xeon).", "Together these used 34 vCPU-minutes."]}}